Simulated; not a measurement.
{"formula": "MgIrSb", "space_group": "Pnma", "property": "electric field gradients and quadrupole couplings", "method": {"name": "r²SCAN", "program": "dft", "known_error": "These runs use's own PAW data, which differ from the ground state's."}, "notes": ["The gradients are for atoms at rest. Vzz is the tensor's principal value of largest size. A coupling is the size of eQVzz/h, for the isotope's tabulated quadrupole moment Q (Stone, IAEA, INDC(NDS)-0833, 2021).", "Spin–orbit coupling is left out, which can move the gradients at and beside Ir and Sb. In our tests it moved some heavy elements' by next to nothing, and Bi's in Bi₂Se₃ by over half."], "caution": "Some of these results are doubtful; see the notes after them.", "structure": {"cell": {"a": 6.778, "b": 4.078, "c": 8.297}, "sites": [["Mg", "4c", 0.0231, 0.25, 0.1691], ["Ir", "4c", 0.2864, 0.25, 0.8665], ["Sb", "4c", 0.1722, 0.25, 0.5656]], "relaxed_in": "r²SCAN", "starting_structure": "a calculated one from the Alexandria database"}, "values": {"sites": {"Mg": {"Vzz_1e21_V_per_m2": 1.11, "asymmetry": 0.23, "isotope": "25Mg", "quadrupole_coupling_size_MHz": 5.36, "highest_NQR_line_MHz": 1.59}, "Ir": {"Vzz_1e21_V_per_m2": 17.7, "asymmetry": 0.48, "Vzz_axis": "along a", "isotope": "191Ir", "quadrupole_coupling_size_MHz": 349, "highest_NQR_line_MHz": 181}, "Sb": {"Vzz_1e21_V_per_m2": 12.6, "asymmetry": 0.62, "isotope": "121Sb", "quadrupole_coupling_size_MHz": 166, "highest_NQR_line_MHz": 46.7}}}, "ground_state": {"method": "r²SCAN", "program": "dft", "energy_above_hull_meV_per_atom": 89, "magnetic_order": "none"}, "notes_on_the_results": {"notes": ["By Löwdin's projections in the DFT code, Ir's d orbitals hold 8.47 electrons, and dxy + dx²−y² − (dxz + dyz)/2 − dz² is −0.02, with z along the axis of Vzz. These counts move charge from anions to cations, so they compare only between sites with like neighbours, and to about 0.03 electron. A positive imbalance makes Vzz more positive, but uneven p orbitals, which aren't counted, often outweigh it.", "The gradient at Ir is less sure than the known error says.", "At Mg and Sb, a coarser mesh of k-points may change the gradient by up to a quarter, or by 0.04 × 10²¹ V/m² where it is small.", "The remaining notes are on the crystal's structure and ground state.", "The crystal lies 89 meV per atom above another structure of this formula, one from our own calculations in space group Fm-3m."]}, "run_times": {"this_property": ["r²SCAN single point with electric field gradients (12 atoms, 840 k-points): 2.6 min on 4 vCPUs (Intel Xeon).", "r²SCAN single point with electric field gradients on a coarser k-mesh as a check (12 atoms, 360 k-points): 27 s on 4 vCPUs (Intel Xeon).", "r²SCAN single point (12 atoms, 360 k-points): 46 s on 4 vCPUs (Intel Xeon).", "Together these used 15 vCPU-minutes."]}}